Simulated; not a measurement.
{"formula": "CsInCl3", "space_group": "I4/m", "property": "relaxed structure and ground state", "method": {"name": "rev-vdW-DF2", "program": "VASP 6.6.1", "in_general": "The crystal is relaxed with density functional theory in VASP, a plane-wave PAW code, using rev-vdW-DF2, a nonlocal van der Waals functional, with spin. DFT starts from a learned potential's guess (PET-MAD or PET-OMat) where that lies near the starting structure, and from the starting structure too where the guess goes far. A few collinear magnetic orders are tried wherever a moment survives, and the relaxation keeps the starting symmetry unless such an order lowers it. All this is at 0 K, for perfectly ordered crystals, without zero-point energy, spin–orbit coupling or a Hubbard U. VASP gives the energies, forces and stresses, and our own optimiser moves the atoms and the cell, with the stress corrected for the finite cutoff."}, "values": {"volume_Å3_per_atom": 31.74, "density_g_per_cm3": 3.7, "formation_energy_eV_per_atom": -1.639, "band_gap_eV": 1.8, "least_direct_gap_eV": 1.91, "magnetic_order": "none"}, "structure": {"cell": {"a": 16.956, "c": 11.041}, "sites": [["Cs", "4d", 0, 0.5, 0.25], ["Cs", "16i", 0.1089, 0.2121, 0.2197], ["In", "2a", 0, 0, 0], ["In", "2b", 0, 0, 0.5], ["In", "8h", 0.0921, 0.6931, 0], ["In", "8h", 0.2469, 0.4165, 0], ["Cl", "4e", 0, 0, 0.2702], ["Cl", "8h", 0.0486, 0.8366, 0], ["Cl", "8h", 0.0509, 0.3517, 0], ["Cl", "8h", 0.1364, 0.5523, 0], ["Cl", "8h", 0.2359, 0.7405, 0], ["Cl", "8h", 0.3635, 0.5639, 0], ["Cl", "16i", 0.0937, 0.699, 0.2335]], "relaxed_in": "rev-vdW-DF2", "starting_structure": "a calculated one from the Open Quantum Materials Database", "before_relaxation": {"space_group": "I4/m", "cell": {"a": 17.144, "c": 11.125}, "sites": [["Cs", "4d", 0, 0.5, 0.25], ["Cs", "16i", 0.1081, 0.2121, 0.2206], ["In", "2a", 0, 0, 0], ["In", "2b", 0, 0, 0.5], ["In", "8h", 0.0928, 0.6943, 0], ["In", "8h", 0.244, 0.4163, 0], ["Cl", "4e", 0, 0, 0.2711], ["Cl", "8h", 0.0482, 0.8363, 0], ["Cl", "8h", 0.0486, 0.351, 0], ["Cl", "8h", 0.1374, 0.5544, 0], ["Cl", "8h", 0.2351, 0.7421, 0], ["Cl", "8h", 0.3642, 0.5626, 0], ["Cl", "16i", 0.0942, 0.6995, 0.2325]]}}, "notes_on_the_results": {"notes": ["Relaxed CsInCl₃: space group I4/m, 50 atoms in the primitive cell, 31.74 Å³ per atom, 3.70 g/cm³", "Neighbours: Cs1 has 12 Cl (4 at 3.71, 4 at 3.73 and 4 at 3.83 Å) [CsCl₁₂ cuboctahedron]. Cs2 has 11 Cl at 3.44 to 4.13 Å. In1 has 6 Cl (4 at 2.89 and 2 at 2.98 Å) [InCl₆ octahedron]. In2 and In3 have 6 Cl at 2.50 to 2.58 Å [InCl₆ octahedron]. In4 has 7 Cl at 2.97 to 3.50 Å [distorted InCl₇ pentagonal bipyramid]. Cl1, Cl2, Cl4 and Cl7 have 2 In (1 at 2.50 to 2.58 and 1 at 2.89 to 3.06 Å) (158 to 180° apart) and 4 Cs at 3.67 to 4.13 Å. Cl3 has 2 In at 2.54 and 3.50 Å and 4 Cs (2 at 3.53 and 2 at 3.83 Å). Cl5 has 2 In at 2.57 and 3.07 Å (166° apart) and 4 Cs (2 at 3.55 and 2 at 3.92 Å). Cl6 has 3 In (1 at 2.56, 1 at 3.19 and 1 at 3.33 Å) and 2 Cs at 3.44 Å.", "Formation energy: −1.639 eV per atom, from bcc Cs (space group Im-3m), tetragonal In (space group I4/mmm) and Cl₂ molecules.", "Magnetism: no moments survive from a start with parallel spins.", "Band gap (rev-vdW-DF2): 1.80 eV, indirect, from the zone-boundary point k = (0.5, 0.5, 0) to the zone-boundary point k = (0.5, 0, 0.5). The least direct gap is 1.91 eV, at the zone-boundary point k = (0.5, 0, 0.5). Here k is in the reciprocal axes of the conventional cell."]}, "run_times": {"this_calculation": ["The learned potential PET-MAD, first guess at the structure, which DFT may not use (50 atoms): 18 s on 4 vCPUs (AMD EPYC).", "VASP, rev-vdW-DF2 single point (50 atoms, 4 k-points, spin-polarised, light settings): 12 min on 32 vCPUs (AMD EPYC).", "The learned potential PET-OMat, finite-difference Hessian to precondition DFT's relaxation, 2 runs (50 atoms): 12 to 13 s each on 4 vCPUs (Intel Xeon).", "VASP, rev-vdW-DF2 relaxation, 2 runs (50 atoms): 47 min (4 k-points, 6 steps) and 54 min (3×3×3 k-mesh, 3 steps) on 32 vCPUs (AMD EPYC).", "VASP, rev-vdW-DF2 single point with band energies (50 atoms, 2×2×2 k-mesh, bands at 73 k-points): 91 min on 32 vCPUs (AMD EPYC).", "Together these used 108 vCPU-hours."]}}